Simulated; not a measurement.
{"formula": "Hf2SnC", "space_group": "P6_3/mmc", "property": "the elastic constants, and the bulk, shear and Young's moduli", "method": {"name": "small strains, starting from the crystal as relaxed in optB86b-vdW", "program": "VASP 6.6.1", "run_in": "optB86b-vdW", "as_run": ["VASP strained the relaxed crystal, in optB86b-vdW."], "in_general": "The cell is strained slightly along each independent direction, its atoms are relaxed, and the elastic constants are read from the stresses, in the ground state's own method and magnetic order. The moduli are Hill's means for a dense polycrystal at 0 K. They say how a perfect crystal gives at first, and nothing of when it yields or breaks. Our DFT code, VASP or ABINIT gives the forces and stresses, and our own scripts fit the constants to them. Outside our DFT code they also relax the atoms, and they correct VASP's stress for its cutoff."}, "notes": ["VASP strained the relaxed crystal, in optB86b-vdW."], "values": {"bulk_modulus_in_GPa": 147, "shear_modulus_in_GPa": 90, "Young's_modulus_in_GPa": 225}, "structure": {"cell": {"a": 3.328, "c": 14.358}, "sites": [["Hf", "4f", "1/3", "2/3", 0.5853], ["Sn", "2c", "1/3", "2/3", 0.25], ["C", "2a", 0, 0, 0]], "relaxed_in": "optB86b-vdW", "starting_structure": "a calculated one from the Materials Project"}, "notes_on_the_results": {"notes": ["Elastic constants in GPa (atoms relaxed under strains of about 2%, x along a and y in the plane of a and b): C₁₁ = 252, C₁₂ = 68.9, C₁₃ = 108, C₃₃ = 258, C₄₄ = 103.", "A polycrystal, by Hill's mean: bulk modulus 147 GPa, shear modulus 90.3 GPa, Young's modulus 225 GPa, Poisson's ratio 0.25."]}, "run_times": {"this_calculation": ["The learned potential PET-OMat, finite-difference Hessian to precondition DFT's relaxation, 4 runs (8 atoms): 10 s each on 4 vCPUs (AMD EPYC), summing to 40 s.", "VASP, optB86b-vdW relaxation in a fixed cell for the elastic constants, 4 runs (8 atoms, 2,000 k-points): from 6.4 min (2 steps) to 28 min (3 steps) on 16 vCPUs, summing to 66 min.", "Together these used 18 vCPU-hours."]}}